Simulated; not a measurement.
{"formula": "Ti2Co2IrPtZn2", "space_group": "P-4m2", "property": "magnetocrystalline anisotropy and orbital moments", "method": {"name": "r²SCAN with spin–orbit coupling, in the projected form, by second variation, summed by tetrahedra", "program": "dft", "known_error": "On 20 ferromagnetic metals in our tests, given their measured structures and orders, it had the measured easy direction for 16 and the anisotropy constant within a factor of two for 10, but another order can reverse its sign. r²SCAN has no unique form for spins that can tilt. On 60 random magnets with small cells, in the DFT code but with smearing, older PAW data and coarser k-meshes, the spin–orbit part in its multicollinear form, which we trust less, differed from the projected form's by a median of 21%, and had the other sign for 6. In the projected form, second variation came within 10% of self-consistent runs for 56 of the 58 of those that had both."}, "notes": ["With so heavy an element, second variation can be a third off a self-consistent result.", "The anisotropy is for 0 K, and includes the dipolar energy. We haven't tested the orbital moments against measurements.", "The remaining notes are on the crystal's structure and ground state.", "r²SCAN can give a metal moments that are too large, or that the real one lacks, and can choose the wrong order."], "structure": {"cell": {"a": 4.24, "c": 6.014}, "sites": [["Ti", "2g", 0, 0.5, 0.2441], ["Co", "1a", 0, 0, 0], ["Co", "1c", 0.5, 0.5, 0.5], ["Ir", "1b", 0.5, 0.5, 0], ["Pt", "1d", 0, 0, 0.5], ["Zn", "2g", 0, 0.5, 0.7505]], "relaxed_in": "r²SCAN", "starting_structure": "a calculated one from the Open Quantum Materials Database"}, "values": {"anisotropy_constant_MJ_per_m3": 0.23, "anisotropy_energy_meV_per_magnetic_atom": 0.078, "easy_axis": "c", "hard_axis": "[1 −1 0]", "direction_is_clear_of_the_k_point_error": true, "orbital_moments_μB": {"spins along c": {"Co1": 0.041, "Co2": 0.046, "Ir": 0.019, "Pt": 0.01}, "spins along [110]": {"Co1": 0.043, "Co2": 0.043, "Ir": 0.018, "Pt": 0.01}}}, "ground_state": {"method": "r²SCAN", "program": "dft", "energy_above_hull_meV_per_atom": 0, "magnetic_order": "antiferromagnetic"}, "notes_on_the_results": {"notes": ["In the calculated order, spins are opposed in all of the Co1–Co1 pairs at 4.24 Å and in all of the Co2–Co2 pairs at 4.24 Å. An element's sites are numbered as they come in the structure. The real crystal's pattern can be another.", "Spin–orbit coupling is added to the collinear state by second variation. In r²SCAN the spin moments within atomic spheres are Co1 ±1.40, Co2 ±1.45, Ir ±0.10, Pt ±0.07 μB.", "The easiest direction is c. Spins along [110] cost 0.078 meV per magnetic atom more, and along [1 −1 0], the hardest, 2.045. The barrier between the first two is K = 0.23 MJ/m³, to within about 0.04 from the k-points and how they are summed. The order has less symmetry than the crystal, and these directions are for one of its domains.", "In meV per magnetic atom, the energy along [110] less that along c is made of +0.079 from spin–orbit coupling in second variation with smearing, −0.001 from removing the smearing and +0.000 from the dipolar fields between the atoms (without a sample's shape). Half the change in each element's spin–orbit energy is Ti −0.003, Co +0.000, Ir −0.087, Pt +0.161, Zn −0.002. That splits what two elements cause together equally between them, and would add up to the first part if second order were exact.", "Orbital moments are means over a site's atoms, projected on orthogonalised (Löwdin) atomic orbitals, in second variation, and positive where parallel to the atom's spin.", "The dipolar part is summed over the spin density of the run without spin–orbit coupling. It leaves out each atom's field on itself, taking an atom to be all the points that lie nearest to it.", "In its projected form, r²SCAN sees the spin density only along the direction that is being tested, so a tilt of the spins away from that direction has no exchange field.", "The finest k-mesh has 5,832 points. The directions' energies are summed on it by tetrahedra, which have no smearing but converge more slowly with the k-mesh. The density, the spin and orbital moments and the elements' shares have a Gaussian smearing of 0.1 eV. The PAW data and the cutoff, of 627 eV, are the defaults of the DFT code."]}, "run_times": {"this_property": ["r²SCAN single point (16 atoms, 216 k-points, spin-polarised): 54 s on 16 vCPUs (Intel Xeon).", "NumPy and SciPy, dipolar sum over the spin density: 6 s on 16 vCPUs (Intel Xeon).", "r²SCAN single point with force-theorem magnetic anisotropy, continued from the converged state, 2 runs (16 atoms, 216 k-points, spin-polarised): 6.2 min (1,728-point k-mesh for the non-self-consistent bands) and 11 min (5,832-point k-mesh for the non-self-consistent bands) on 16 vCPUs (Intel Xeon).", "Together these used 4.8 vCPU-hours."]}}